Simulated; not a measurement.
{"formula": "BaSrZn", "space_group": "I4mm", "property": "surface energy and work function", "of": {"face": "(1 0 1)", "terminations": ["Zn, with Ba at 1.43 Å beneath it as cut", "Sr, with Ba at 1.00 Å beneath it as cut"]}, "method": {"name": "r²SCAN on a slab", "program": "dft", "known_error": "In our r²SCAN tests on four faces of Fe and Ni, work functions were 0.25 to 1.0 eV too low, and Fe's mean surface energy matched measurement; other magnets' are untested."}, "notes": ["The slab was started in the crystal's magnetic order, and no other was tried at the face.", "The surface stress is rough: in our test on one face of a metal, it went from 0.8 to 1.9 N/m with the mesh and the thickness.", "Layers, chains or molecules can stay where the learned potential left them, with forces under the limit, so the outer atoms' moves are unsure.", "The cut breaks 6.4 Ba–Zn (3.50 Å), 6.4 Sr–Zn (3.37 Å), 3.2 Ba–Ba (4.05 Å) and 3.2 Sr–Sr (4.05 Å) bonds per nm², for the two new faces together.", "The slab's two sides differ, so its energy and stress are their means, and any pair of numbers is in the order of the terminations.", "The slab is bare and stoichiometric. A learned potential (PET-OMat) chose its cut and starting positions, from which r²SCAN relaxed it, with its middle held. A reconstruction may have been missed, and no other thickness was tried."], "caution": "The crystal's structure or ground state is in some doubt; see the notes after the results.", "structure": {"cell": {"a": 4.053, "c": 14.875}, "sites": [["Ba", "2a", 0, 0, 0], ["Sr", "2a", 0, 0, 0.2548], ["Zn", "2a", 0, 0, 0.6352]], "relaxed_in": "r²SCAN", "starting_structure": "a calculated one from the Open Quantum Materials Database", "slab": {"atoms": 12, "thickness_A": 15.6, "surface_cell": {"a": 4.05, "b": 7.97, "gamma": 104.7}}}, "values": {"mean_surface_energy_J_per_m2": 0.57, "work_function_eV": [3.15, 2.69], "mean_tensile_surface_stress_averaged_over_directions_N_per_m": 0.1, "outer_atoms_move_out_from_slab_middle_A": [{"Zn": -0.37}, {"Sr": -0.13}]}, "ground_state": {"method": "r²SCAN", "program": "dft", "energy_above_hull_meV_per_atom": 4, "magnetic_order": "ferromagnetic", "kind_of_order_is_decided_in_this_method": false}, "notes_on_the_results": {"notes": ["Another cut of this face gives 0.57 J/m², as the mean of its two sides.", "The remaining notes are on the crystal's structure and ground state.", "The magnetic order is undecided, since no order with opposed spins was tried. DFT often gives a metal weak moments that the real one lacks, so this one's may not be real."]}, "run_times": {"this_property": ["The learned potential PET-OMat, first guess at the structure, which DFT may not use (3 atoms): 10 s on 4 vCPUs (AMD EPYC).", "The learned potential PET-OMat, screening and relaxations of candidate slabs, 3 runs (at most 96 atoms): from 26 s (1 face) to 74 s (12 faces) on 16 vCPUs, summing to 2.2 min.", "r²SCAN relaxation in a fixed cell, 5 runs (spin-polarised, cell with vacuum): from 14 s (6 atoms, 81 k-points, 3 steps) to 20 min (24 atoms, 18 k-points, 5 steps) on 16 vCPUs, summing to 29 min.", "r²SCAN single point, 4 runs (spin-polarised): from 4.1 min (6 atoms, 196 k-points, cell with vacuum) to 18 min (3 atoms, 1,666 k-points) on 4 vCPUs (Intel Xeon), summing to 48 min.", "r²SCAN single point, 6 runs (spin-polarised): from 57 s (6 atoms, 882 k-points) to 19 min (24 atoms, 42 k-points, cell with vacuum) on 16 vCPUs, summing to 42 min.", "Together these used 23 vCPU-hours.", "These runs were for 5 cuts of its faces together."]}}